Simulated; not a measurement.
{"formula": "C9H8MgN2O6", "space_group": "Cc", "property": "effective masses", "method": {"name": "r²SCAN+rVV10 without spin–orbit coupling or phonons, as the bare bands' conductivity masses, averaged over each edge's carriers at 300 K", "program": "The DFT code and BoltzTraP2 26.3.1"}, "notes": ["A carrier's mass is the harmonic mean over directions.", "The distance to the next band is the least at one k-point, among the states within 0.1 eV of the edge.", "A density-of-states mass gives the effective density of states at 300 K, and can lie under the conductivity mass where a band isn't parabolic.", "Values are capped at 50 mₑ. A heavier mass is only rough, and the interpolation's noise can make it far too light.", "Coordinates of k are in the reciprocal axes of the conventional cell.", "The remaining notes are on the crystal's structure and ground state.", "The gap in r²SCAN+rVV10 is typically 20 to 30% too narrow, by our tests."], "caution": "Some of these results are doubtful; see the notes after them.", "structure": {"cell": {"a": 7.484, "b": 18.715, "c": 7.069, "beta": 97.98}, "sites": [["N", "4a", 0, 0.0646, 0], ["N", "4a", 0.2307, 0.3833, 0.4412], ["H", "4a", 0.0196, 0.0915, 0.5027], ["H", "4a", 0.1366, 0.0635, 0.0307], ["H", "4a", 0.1845, 0.1908, 0.3384], ["H", "4a", 0.2376, 0.2587, 0.2285], ["H", "4a", 0.2458, 0.2007, 0.7341], ["H", "4a", 0.3341, 0.1384, 0.6277], ["H", "4a", 0.4224, 0.0311, 0.8463], ["H", "4a", 0.4727, 0.3223, 0.5066], ["Mg", "4a", 0.0179, 0.3077, 0.4787], ["C", "4a", 0.0521, 0.5046, 0.8759], ["C", "4a", 0.0678, 0.4312, 0.86], ["C", "4a", 0.2087, 0.4562, 0.4254], ["C", "4a", 0.2354, 0.3961, 0.9069], ["C", "4a", 0.2509, 0.3166, 0.8896], ["C", "4a", 0.377, 0.4906, 0.4653], ["C", "4a", 0.3919, 0.4354, 0.9657], ["C", "4a", 0.3944, 0.106, 0.2915], ["C", "4a", 0.4064, 0.3735, 0.4839], ["O", "4a", 0.1583, 0.2419, 0.317], ["O", "4a", 0.1522, 0.285, 0.7545], ["O", "4a", 0.2794, 0.1105, 0.4049], ["O", "4a", 0.3335, 0.1613, 0.7525], ["O", "4a", 0.3631, 0.1263, 0.1203], ["O", "4a", 0.3635, 0.2842, 1.0098]], "relaxed_in": "r²SCAN+rVV10", "starting_structure": "a measured one from the Crystallography Open Database"}, "values": {"electron_mass_mₑ": 20, "electron_masses_by_direction_mₑ": {"along b": 12, "at 11° from a": 21, "at 11° from the normal to the ab plane": "over 50"}, "electron_density_of_states_mass_mₑ": 15, "effective_density_of_conduction_states_at_300_K_per_cm3": 1.4e+21, "conduction_bottom_at": "zone-boundary point k = (0.5, 0.5, −0.5)", "distance_to_the_next_conduction_band_eV": 0.0, "hole_mass_mₑ": 6.6, "hole_masses_by_direction_mₑ": {"at 10° from c": 3.3, "at 10° from the normal to the bc plane": 7.2, "along b": "over 50"}, "hole_density_of_states_mass_mₑ": 6.9, "effective_density_of_valence_states_at_300_K_per_cm3": 4.5e+20, "valence_top_at": "zone-boundary point k = (0.5, 0.5, 0)", "distance_to_the_next_valence_band_eV": 0.09}, "ground_state": {"method": "r²SCAN+rVV10", "program": "dft", "energy_above_hull_meV_per_atom": 147, "magnetic_order": "none"}, "notes_on_the_results": {"notes": ["Electrons, whose edge lies at the zone-boundary point k = (0.5, 0.5, −0.5): 12.1 mₑ along b, 20.9 at 11° from a and 51 at 11° from the normal to the ab plane, with a harmonic mean of 20.0. Their density-of-states mass, with all bands and valleys, is 14.6 mₑ. At the edge's own wavevector, the next band lies 0.11 eV higher. Among the states within 0.1 eV of the edge, that vertical distance falls to zero.", "Holes, whose edge lies at the zone-boundary point k = (0.5, 0.5, 0): 3.27 mₑ at 10° from c, 7.22 at 10° from the normal to the bc plane and 130 along b, with a harmonic mean of 6.64. Their density-of-states mass, with all bands and valleys, is 6.89 mₑ. At the edge's own wavevector, the next band lies 0.20 eV lower. Among the states within 0.1 eV of the edge, that vertical distance falls to about 0.09 eV.", "A check of the slopes at some points suggests that the interpolation makes the electrons about 11% too heavy."], "on_the_method": {"known_error": "We have no test on bands as narrow as its electrons' and holes', whose masses depend strongly on the functional, and whose real carriers often hop as small polarons."}}, "run_times": {"this_property": ["r²SCAN+rVV10 single point with band energies, 6 runs (52 atoms, 24 k-points): from 11 s (bands at 1 k-point) to 2.1 min (bands at 320 k-points) on 16 vCPUs (AMD EPYC), summing to 6.8 min.", "BoltzTraP2, band interpolation and Boltzmann transport (52 atoms, 6 bands, 277 irreducible k-points): 3 s on 4 vCPUs (Intel Xeon).", "Together these used 1.8 vCPU-hours."]}}